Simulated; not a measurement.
{"formula": "BiMnO3", "space_group": "C2/c", "property": "relaxed structure and ground state", "method": {"name": "HSEsol", "program": "dft", "in_general": "The crystal is relaxed with density functional theory in a plane-wave PAW code, using HSEsol, a hybrid of PBEsol with a quarter of exact exchange at short range, with spin. DFT starts from a learned potential's guess (PET-MAD or PET-OMat) where that lies near the starting structure, and from the starting structure too where the guess goes far. A few collinear magnetic orders are tried wherever a moment survives, and the relaxation keeps the starting symmetry unless such an order lowers it. All this is at 0 K, for perfectly ordered crystals, without zero-point energy, spin–orbit coupling, a Hubbard U or long-range dispersion forces. Here r²SCAN relaxes each crystal first and searches its magnetic orders. HSEsol then relaxes it again on a coarser k-mesh, and its energy is corrected to the usual mesh by the change that r²SCAN shows between the two. In HSE06, where we tested it, that leaves an error of about 2 meV per atom in an insulator, and up to 20 in a metal. Where both functionals give a crystal no moments and a gap of over 0.15 eV, and r²SCAN shows that the coarser mesh displaces its structure, that is corrected in the same way.", "caveats": ["Spin–orbit coupling, which is left out, may narrow this gap. In our tests on 266 insulators with bismuth, pooled over methods from PBE and r²SCAN to hybrids and G₀W₀, it took 0.45 eV off the gap in the median, and up to 1.7.", "HSEsol keeps HSE06's screening length, which HSE06's authors chose partly by its agreement with 13 solids' measured band gaps, and this crystal may have been among them."]}, "structure": {"cell": {"a": 9.475, "b": 5.579, "c": 9.792, "beta": 111.18}, "sites": [["Bi", "8f", 0.1369, 0.2207, 0.6239], ["Mn", "4c", 0.25, 0.25, 0], ["Mn", "4e", 0, 0.2048, 0.25], ["O", "8f", 0.1012, 0.1676, 0.0806], ["O", "8f", 0.1447, 0.4213, 0.3696], ["O", "8f", 0.1467, 0.0508, 0.8351]], "relaxed_in": "HSEsol", "starting_structure": "a calculated one from the Materials Project", "before_relaxation": {"space_group": "C2/c", "cell": {"a": 9.709, "b": 5.7, "c": 10, "beta": 110.85}, "sites": [["Bi", "8f", 0.137, 0.2177, 0.6236], ["Mn", "4c", 0.25, 0.25, 0], ["Mn", "4e", 0, 0.213, 0.25], ["O", "8f", 0.096, 0.1747, 0.079], ["O", "8f", 0.1464, 0.4334, 0.3716], ["O", "8f", 0.1494, 0.0433, 0.8344]]}}, "values": {"volume_Å3_per_atom": 12.07, "density_g_per_cm3": 8.59, "formation_energy_eV_per_atom": -1.566, "band_gap_eV": 1.97, "least_direct_gap_eV": 2.07, "magnetic_order": "ferromagnetic", "net_spin_moment_μB_per_formula_unit": 4.0, "largest_atomic_spin_moment_μB": 3.31}, "notes_on_the_results": {"notes": ["Relaxed BiMnO₃: space group C2/c, 20 atoms in the primitive cell, 12.07 Å³ per atom, 8.59 g/cm³", "Neighbours: Bi has 6 O at 2.20 to 2.76 Å [1 more O at 3.01 Å]. Mn1 has 6 O (2 at 1.90, 2 at 1.91 and 2 at 2.25 Å) [MnO₆ octahedron, uneven bonds, angles 79 to 101°]. Mn2 has 6 O (2 at 1.88, 2 at 1.96 and 2 at 2.21 Å) [MnO₆ octahedron, uneven bonds, angles 79 to 100°]. O1 has 2 Mn at 1.90 and 2.21 Å and 2 Bi at 2.21 and 2.43 Å. O2 has 2 Mn at 1.88 and 2.25 Å and 2 Bi at 2.20 and 2.76 Å. O3 has 2 Mn at 1.91 and 1.96 Å (148° apart) and 2 Bi at 2.25 and 2.68 Å. The shortest Bi–Mn distance is 3.16 Å, Mn–Mn 3.72 Å and Bi–Bi 3.76 Å.", "Formation energy: −1.566 eV per atom, from rhombohedral Bi (space group R-3m), antiferromagnetic δ-Mn (space group Im-3m, not its usual form) and O₂ molecules.", "Magnetism: ferromagnetic, with a net moment of 4.00 μB per formula unit (μ₀M = 0.773 T). The pairs that O bridges at over 140° are Mn–O–Mn at 3.72 to 4.08 Å (148 to 162°). The moments within atomic spheres, whose radii are about 0.4 of each atom's shortest bond and so grow with it, are Mn1 3.31, Mn2 3.28, O1 0.04, O2 0.05 μB. r²SCAN searched the magnetic orders from ten collinear starts, and its best with opposed spins was then relaxed in HSEsol too. In HSEsol that lies 7.3 meV per Mn above parallel spins. In r²SCAN itself, the best order with opposed spins lies 55 meV per Mn above parallel spins. The parallel state has little or no gap there.", "r²SCAN had relaxed the crystal to 12.19 Å³ per atom.", "The first relaxation, in r²SCAN, ended with no gap, so HSEsol was also started from the starting structure. That start ended lower in at least one magnetic order, so its result is given. The two starts' lowest states lie within 4 meV per atom, which on these k-meshes leaves that choice unsure. Each of the two orders that are compared is the lowest, or nearly so, that either start reached.", "Band gap (HSEsol): 1.97 eV, indirect, from a point near k = (0.01, 0.33, 0.01) to the zone-boundary point k = (0.5, 0.5, −0.5). Both edges belong to the majority spin. The least direct gap within one spin is 2.07 eV, at a point near k = (0, 0.42, 0). Spin–orbit coupling, which is left out, may narrow this gap. In our tests on 266 insulators with bismuth, pooled over methods from PBE and r²SCAN to hybrids and G₀W₀, it took 0.45 eV off the gap in the median, and up to 1.7. On this structure r²SCAN's gap is 0.38 eV, from a point near k = (0.01, 0.33, 0.01) to a point near k = (0, 0.67, 0), and its least direct gap within one spin is 0.43 eV. Here k is in the reciprocal axes of the conventional cell."]}, "run_times": {"this_calculation": ["r²SCAN single point, 4 runs (20 atoms, spin-polarised): from 10 s (24 k-points) to 34 s (32 k-points) on 4 vCPUs, summing to 94 s.", "r²SCAN single point, 42 runs (spin-polarised): from 5 s (20 atoms, 63 k-points, light settings) to 87 s (20 atoms, 405 k-points) on 16 vCPUs, summing to 16 min.", "r²SCAN relaxation, 6 runs (spin-polarised): from 21 s (20 atoms, 192 k-points, 5 steps) to 57 s (40 atoms, 48 k-points, 9 steps) on 16 vCPUs, summing to 3.6 min.", "r²SCAN+U single point, 16 runs (20 atoms, spin-polarised): from 11 s (24 k-points, light settings) to 29 s (32 k-points) on 4 vCPUs (Intel Xeon), summing to 5.1 min.", "r²SCAN+U single point, 25 runs (spin-polarised): from 5 s (20 atoms, 64 k-points, light settings) to 34 s (40 atoms, 80 k-points) on 16 vCPUs, summing to 6.9 min.", "r²SCAN+U search for the lowest filling of the orbitals, 4 runs (20 atoms, 15 k-points, spin-polarised, light settings): 16 s to 1.8 min each on 4 vCPUs (Intel Xeon), summing to 3.0 min.", "HSEsol single point, 4 runs (20 atoms, spin-polarised): from 2.4 min (32 k-points) to 27 min (24 k-points) on 16 vCPUs (AMD EPYC), summing to 53 min.", "HSEsol single point, 4 runs (40 atoms, spin-polarised): from 5.5 min (16 k-points) to 11 min (12 k-points) on 32 vCPUs, summing to 32 min.", "PBEsol+U single point, 12 runs (spin-polarised): from 8 s (20 atoms, 15 k-points) to 59 s (40 atoms, 8 k-points) on 4 vCPUs (Intel Xeon), summing to 3.6 min.", "PBEsol+U search for the lowest filling of the orbitals, 4 runs (spin-polarised, light settings): from 26 s (20 atoms, 15 k-points) to 2.5 min (40 atoms, 8 k-points) on 4 vCPUs (Intel Xeon), summing to 5.3 min.", "HSEsol relaxation, 2 runs (40 atoms, spin-polarised, 9 steps): 30 min (12 k-points) and 37 min (16 k-points) on 32 vCPUs.", "HSEsol relaxation, 2 runs (20 atoms, spin-polarised): 18 min (32 k-points, 10 steps) and 2.1 h (24 k-points, 9 steps) on 16 vCPUs (AMD EPYC).", "r²SCAN single point with band energies (20 atoms, 405 k-points, bands at 165 k-points, spin-polarised): 66 s on 16 vCPUs (Intel Xeon).", "r²SCAN single point with band energies, 2 runs (20 atoms, 405 k-points, spin-polarised): 2.0 min (bands at 40 k-points) and 4.5 min (bands at 58 k-points) on 4 vCPUs (Intel Xeon).", "HSEsol single point with band energies (20 atoms, 32 k-points, bands at 5 k-points, spin-polarised): 7.5 min on 16 vCPUs (Intel Xeon).", "Together these used 116 vCPU-hours."]}}